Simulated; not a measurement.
{"formula": "Ge2ON2", "space_group": "Cmc2_1", "property": "refractive index and optical absorption", "method": {"name": "r²SCAN by independent particles, moved to HSE06's gap, without excitons, local fields, phonons or spin–orbit coupling", "program": "dft", "known_error": "In our tests on 54 crystals with direct gaps over 1.2 eV, it missed the refractive index measured below the gap by 3% on average, while Abbe numbers were about a quarter too high, and absorption near the edge was often only half the measured."}, "notes": ["The remaining notes are on the crystal's structure and ground state.", "A crystal with this formula and space group has been made, but this one began from another, predicted structure, and needn't have the same arrangement of atoms.", "The gap in r²SCAN is typically 20 to 30% too narrow, by our tests."], "caution": "The crystal's structure or ground state is in some doubt; see the notes after the results.", "structure": {"cell": {"a": 3.063, "b": 17.638, "c": 4.841}, "sites": [["Ge", "4a", 0, 0.0574, 0], ["Ge", "4a", 0, 0.2912, 0.3074], ["O", "4a", 0, 0.0337, 0.3534], ["N", "4a", 0, 0.2271, 0.6136], ["N", "4a", 0, 0.3901, 0.4239]], "relaxed_in": "r²SCAN", "starting_structure": "a calculated one from the Materials Project"}, "values": {"refractive_index_at_long_wavelengths": 1.94, "electronic_permittivity": 3.78, "refractive_index_at_589_nm": 1.98, "refractive_index_at_589_nm_by_polarisation": {"along a": 2.03, "along b": 1.97, "along c": 1.94}, "birefringence_at_long_wavelengths": 0.089, "birefringence_at_589_nm": 0.092, "abbe_number": 37, "onset_of_direct_absorption_at_1_per_μm_eV": 4.73, "onset_above_band_gap_eV": 0.62, "onset_of_direct_absorption_at_10_per_μm_eV": 5.4, "direct_absorption_at_589_nm_per_μm": 0, "efficiency_of_an_ideal_solar_cell_0.5_μm_thick_by_direct_absorption_percent": 0.0}, "measured": ["Measured on Ge2N2O (phase not stated): refractive index 1.8 (film, GeO2 layer nitrided by long ammonia anneal)."], "ground_state": {"method": "r²SCAN", "program": "dft", "energy_above_hull_meV_per_atom": 34, "magnetic_order": "none"}, "notes_on_the_results": {"notes": ["Every transition is moved up by 1.04 eV, which makes the least direct gap 4.12 eV, as in HSE06. That is also its band gap.", "The transition across r²SCAN's least direct gap, at Γ, is weak: its Kane energy 2|p|²/m is 0.13 eV, as a mean over polarisations (0.00 along a, 0.00 along b and 0.38 along c). The first transition at that point whose mean Kane energy is 1 eV or more lies 0.59 eV higher.", "Direct absorption that is under 1 per μm, but can still matter in a thick piece, begins at the least direct gap of 4.12 eV.", "Some polarisation reaches 1 per μm at 4.66 eV, and at 4.93 eV all of them do, a spread of 0.27 eV. By axis, it is first reached at 4.90 eV along a, 4.93 eV along b and 4.66 eV along c.", "Up to 11 eV, the mean ε₂, smoothed by 0.1 eV, has peaks of 3.1 at 7.2 eV, 4.5 at 8.6 eV and 6.6 at 10.0 eV.", "The onsets share the error of HSE06's gap. In our tests on crystals other than halides to which it gave 4 to 6 eV, HSE06 missed 14 measured band gaps by 0.4 eV on average, nearly always too narrow, and 28 edges of absorption by as much, either way.", "The remaining notes are on the crystal's structure and ground state.", "The crystal's relaxation moved far from the starting structure.", "Another structure of this formula, a measured one (COD 1001224) in space group Cmc2_1 too but with its atoms arranged differently, lies 30 meV per atom below the crystal."]}, "run_times": {"this_property": ["HSE06 single point with band energies (10 atoms, 48 k-points, bands at 1 k-point): 19 s on 16 vCPUs (Intel Xeon).", "r²SCAN single point with independent-particle optics (10 atoms, 120 k-points, 74 bands, k·p interpolation between the k-points): 59 s on 4 vCPUs (Intel Xeon).", "r²SCAN single point with independent-particle optics (10 atoms, 120 k-points, 1 k-point for the optics, 16 empty bands): 27 s on 4 vCPUs (Intel Xeon).", "Together these used 11 vCPU-minutes."]}}